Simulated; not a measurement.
{"formula": "NbNiRuZn", "space_group": "I-4m2", "property": "Mössbauer parameters", "of": {"nucleus": "99Ru"}, "method": {"name": "r²SCAN", "program": "dft", "known_error": "In our tests its isomer shifts missed 11 measured ones by 0.06 mm/s on average, of a range of 1.9."}, "notes": ["The parameters are for atoms at rest. Velocities are for the γ ray of 89.4 keV. The coupling is eQVzz, for the excited level's tabulated quadrupole moment Q of +231 mb (Stone, IAEA, INDC(NDS)-0833, 2021).", "The isomer shift is against Ru metal, from the density at the nucleus by a straight line that is fitted to the measured shifts of 11 sites. Four of those are complex ions, which we calculated in salts of our own choice. We haven't compared this nucleus's calculated couplings with measured ones."], "values": {"sites": {"Ru": {"isomer_shift_mm_per_s": -0.13, "quadrupole_coupling_mm_per_s": 0.12, "Vzz_1e21_V_per_m2": 1.57, "asymmetry": 0, "Vzz_axis": "along c"}}}, "structure": {"cell": {"a": 3.999, "c": 6.897}, "sites": [["Nb", "2a", 0, 0, 0], ["Ni", "2c", 0, 0.5, 0.25], ["Ru", "2d", 0, 0.5, 0.75], ["Zn", "2b", 0, 0, 0.5]], "relaxed_in": "r²SCAN", "starting_structure": "a calculated one from the Alexandria database"}, "ground_state": {"method": "r²SCAN", "program": "dft", "energy_above_hull_meV_per_atom": 42, "magnetic_order": "none"}, "notes_on_the_results": {"notes": ["By Löwdin's projections, Ru's d orbitals hold 7.57 electrons, and dxy + dx²−y² − (dxz + dyz)/2 − dz² is 0.00, with z along the axis of Vzz. These counts move charge from anions to cations, so they compare only between sites with like neighbours, and to about 0.03 electron. A positive imbalance makes Vzz more positive, but uneven p orbitals, which aren't counted, often outweigh it."]}, "run_times": {"this_property": ["r²SCAN single point with electric field gradients (4 atoms, 18,432 k-points): 27 s on 16 vCPUs (AMD EPYC).", "r²SCAN single point with electric field gradients (4 atoms, 7,776 k-points): 59 s on 4 vCPUs (Intel Xeon).", "r²SCAN single point (4 atoms, 3,888 k-points): 39 s on 4 vCPUs (Intel Xeon).", "Together these used 14 vCPU-minutes."]}}